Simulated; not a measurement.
{"reaction": "[CrF(H₂O)₅]²⁺ + e⁻ ⇌ [CrF(H₂O)₅]⁺", "what": "Reduction of Cr(III) with 1 × fluoride, at a net charge of +2, to Cr(II), with no proton", "ligand": {"name": "fluoride", "as_a_neutral_molecule": "HF", "SMILES_without_its_movable_protons,_and_with_its_donors_numbered": "[F-:1]"}, "about": "An equilibrium in water at 25 °C and infinite dilution, of the sort that decides what wet etches, cleans and polishes dissolve and keep in solution. A complex here has one central atom, and is given in its lowest form found, with whatever number of bound waters that has. Ions and ligands are crossed to fill series, so many of these species would really precipitate, polymerise or react further, or form too slowly to be seen, and none of that is considered.", "series": ["Reduction of M(III) with 1 × fluoride, at a net charge of +2, to M(II), with no proton", "Reduction of Cr(III) with 1 × L, at a net charge of +2, to Cr(II), with no proton", "Reduction of Cr(III) with n × fluoride, at a net charge of +3 − n, to Cr(II), with no proton", "Reduction of Cr(III) with 1 × fluoride, at a net charge of q, to Cr(II), with no proton"], "method": {"solvent": "There are two models of the water, both inside a continuum. The fuller one gives each solute 12 explicit outer waters, beyond any that are bound to its centre. The other has no outer waters. The continuum has no hydrogen bonds, and hydrates small or highly charged ions too weakly, so without outer waters a reaction that neutralises charge is often too favourable by many powers of ten.", "structures": "The learned potential OrbMol-v2, with a cheap continuum and corrections from DFT, searched the number of bound waters, the donors, the protons' places, the shape and the conformation. The lowest forms were then relaxed in B3LYP-D4 by PySCF, in C-PCM water with SMD's radii, with def2-SVP on H to F, def2-TZVP on heavier atoms (less the main groups' f functions), and diffuse functions on N, chalcogens and halogens. They were ranked by their free energy in ωB97M-V, the main method, less 8 kJ/mol for each bound water, which is our estimate of its gain from outer waters. The lowest was given outer waters, as were any close second and any likely form with one or two more bound waters, which may last only among outer ones. The lowest of those was then taken, by that method and the potential's vibrations, or by DFT's own where those were in doubt. It's used in every method. The model with no outer waters uses the form from which that cluster was begun, which needn't be its own lowest. Except under its clusters, a species is described below as it is with no outer waters.", "outer_waters": "The learned potential searched about 250 arrangements of the outer waters on that form, and B3LYP-D4 relaxed the whole of the likeliest cluster in which the solute keeps its protons and ligands. Its vibrations are from one-sided differences of DFT's forces, less the potential's estimate of their anharmonic error. A solute X has the chemical potential of X(H₂O)₁₂, less that of (H₂O)₁₂ at a twelfth of the liquid's concentration. One minimum so stands for the liquid's many arrangements. Bound waters may come off as it relaxes, which leaves more than 12 outer ones, and those further ones are subtracted at water's own chemical potential. The solute's conformation isn't searched again among the waters, so it may keep an inner hydrogen bond that they would really open. A free ligand, or an ion with only water's ligands, usually has the mean of two or three independent searches. Any CCSD(T) value with outer waters is ωB97M-V's, plus what CCSD(T) changes in the reaction without them, in which each proton is for this counted as H₃O⁺ less H₂O. There is none if a species has another form among the waters.", "free_energies": "All methods share the terms for nuclear motion: a rigid rotor with B3LYP-D4's unscaled harmonic vibrations, from differences of its forces, with Grimme's free-rotor entropy for modes under about 100 cm⁻¹. Small imaginary wavenumbers, which waters' nearly free turns often give, count as real. The terms include the spin's multiplicity and the symmetry number, which for a complex and its clusters is that of its donors on the nearest ideal polyhedron, halved if it's chiral and its ligand isn't. A linear complex has the whole molecule's, if that is larger. Other forms, conformers and orbital degeneracy aren't counted. Solutes are at 1 mol/L, and water is the pure liquid.", "stand_ins": "So it searched again, with a closed-shell element standing in for the centre, for the outer waters of [CrF(H₂O)₅]⁺. DFT relaxed both results with the real element, and the second was taken if it was clearly lower or a new form.", "energies": "Final energies are single points by PySCF, in the def2-TZVPD basis with density fitting, in SMD's continuum of water at 25 °C, with SMD18's radii for Br and I and at least 2 Å for each metal. Elements past Kr have def2's scalar-relativistic core potentials, and there is no other relativity, no spin–orbit coupling and no counterpoise correction. The second continuum is C-PCM, with 1.2 times the van der Waals radii (1.32 Å for H, and at least 2.4 Å for metals) and no surface tensions. The values in a vacuum are on the same structures. There most ions with two or more negative charges don't bind their last electrons, which only the basis holds in. Open shells are unrestricted. Several fillings of the centre's open shell were tried where its levels lie close.", "water": "With outer waters, a water molecule's chemical potential is the step from (H₂O)₁₂ to (H₂O)₁₃, by the means of about 16 searches of each. Without them, it's that of one molecule in the continuum, at 55.34 mol/L.", "protons": "With outer waters, the proton's chemical potential is calculated, as the step from (H₂O)₁₂ to H⁺(H₂O)₁₂. Without them it isn't calculated: its hydration free energy is −1112.5 kJ/mol, which Tissandier and colleagues derived from measurements (as given by Kelly, Cramer and Truhlar, J. Phys. Chem. B 111, 408).", "electrons": "The electron is at the standard hydrogen electrode, with H₂ gas at 1 bar calculated in the same method.", "properties": "Charges, spins and Wiberg's bond orders are of ωB97M-V's orbitals in SMD, in intrinsic atomic orbitals that are built on the free atoms' Hartree–Fock orbitals. The frontier levels are that calculation's too, where the lowest empty one is often a diffuse state, and the dipole is about the centre of mass.", "tests": "Of 464 species that were searched again with twice the starts, 13 came out over 14 kJ/mol lower with outer waters, which is 2.5 powers of ten in a constant, and 13 as much higher. The largest fall was 25 kJ/mol. Of 925 searches of outer waters on ions that had several, 1 ended over 25 kJ/mol above their middle one, or the lower of two. Such a stray is left out, but wouldn't be noticed in a complex with a ligand, which nearly always has only one. In 189 reactions with no outer waters, ωB97M-V/def2-QZVPPD was 2.9 kJ/mol from the main method on average (4.2% of their free energies' mean size). In 189 reactions with no outer waters, ωB97M-V by Psi4 was 0.9 kJ/mol from the main method on average (1.3% of their free energies' mean size).", "runs": "The runs below include those on rival forms, whose warnings needn't apply to the forms that are used."}, "results": [{"model": "with 12 outer waters", "equation": "[CrF(H₂O)₅]²⁺ + e⁻ ⇌ [CrF(H₂O)₅]⁺", "known_error": "Against 76 potentials that were measured, or follow from measured constants, ωB97M-V's values with 12 outer waters were 0.20 V off on average (34% of their mean size), with a mean error of +0.12. The other methods' average misses were: PBE0-D3(BJ) 0.19, r²SCAN-D4 0.31, CCSD(T) 0.08 (on 12). Between like-charged cases that differ only in the ion or the ligand, the 104 changes were off by 35% of their measured mean size, and 96% of the 83 of 0.2 V or more had the right sign. Within one oxidation state, the 46 changes were off by 14% of their measured mean size, and 100% of the 35 of 0.2 V or more had the right sign. The check of ωB97M-V, whose marks were 0.3 V, 50% and 85%, was passed. For the 13 with this case's charges, the mean error was +0.08, with a standard deviation of 0.17. For the 4 with this ion, the mean error was −0.08. Too few have this ligand to give an error for those.", "scatter": "Independent searches of one solute's outer waters scatter by about 6 kJ/mol, which here is a standard deviation of about 0.08 in the value.", "standard potential against the hydrogen electrode, in V": {"ωB97M-V": -0.46, "PBE0-D3(BJ)": -0.41, "r²SCAN-D4": -0.95}, "agreement": "The 3 methods agree in sign, and span 0.54, or 117% of ωB97M-V's value. They share the structures and the model of the water, whose errors aren't in that spread."}, {"model": "with no outer waters", "equation": "[CrF(H₂O)₅]²⁺ + e⁻ ⇌ [CrF(H₂O)₅]⁺", "known_error": "Against 76 potentials that were measured, or follow from measured constants, ωB97M-V's values with no outer waters were 0.47 V off on average (83% of their mean size), with a mean error of +0.43. The other methods' average misses were: PBE0-D3(BJ) 0.36, r²SCAN-D4 0.27, LC-ωPBE-D3(BJ) 0.44, CCSD(T) 0.29 (on 12). Between like-charged cases that differ only in the ion or the ligand, the 104 changes were off by 29% of their measured mean size, and 99% of the 83 of 0.2 V or more had the right sign. Within one oxidation state, the 46 changes were off by 18% of their measured mean size, and 100% of the 35 of 0.2 V or more had the right sign. The check of ωB97M-V, whose marks were 0.3 V, 50% and 85%, was missed. For the 13 with this case's charges, the mean error was +0.54, with a standard deviation of 0.17. For the 4 with this ion, the mean error was +0.47. Too few have this ligand to give an error for those.", "standard potential against the hydrogen electrode, in V": {"ωB97M-V": 0.03, "PBE0-D3(BJ)": -0.14, "r²SCAN-D4": -0.62, "LC-ωPBE-D3(BJ)": -0.05}, "agreement": "The 4 methods differ in sign, and span 0.65. They share the structures and the model of the water, whose errors aren't in that spread.", "in_another_continuum": {"ωB97M-V in C-PCM": 0.44}}], "free_energy's_parts_kJ_per_mol, with H₂ as the reductant": {"ωB97M-V energy in a vacuum": 547.1, "ωB97M-V SMD solvation": 611.4, "the protons' cited hydration": -1112.5, "B3LYP-D4 nuclear motion, with spin and symmetry": -49.0, "total with no outer waters": -3.0, "ωB97M-V change to the model with outer waters": 47.2, "total with 12 outer waters": 44.2}, "species": [{"species": "[CrF(H₂O)₅]²⁺", "spin": "quartet", "spins_tried": ["quartet"], "ωB97M-V_⟨S²⟩": 3.763, "coordination_number": 6, "shape": "octahedral", "opposite_each_other": ["F and H₂O", "H₂O and H₂O", "H₂O and H₂O"], "bonds_to_the_centre": [{"donor": "F", "B3LYP-D4_lengths_Å": [1.823], "ωB97M-V_bond_orders": [0.59]}, {"donor": "H₂O", "B3LYP-D4_lengths_Å": [2.005, 2.006, 2.019, 2.02, 2.04], "ωB97M-V_bond_orders": [0.35, 0.35, 0.34, 0.34, 0.29]}], "ωB97M-V_charges_e": {"Cr": 1.63, "F": -0.63, "H₂O, on average": 0.2}, "ωB97M-V_spin_on_the_centre": 2.89, "most_positive_proton": {"on": "O", "ωB97M-V_charge_e": 0.452, "B3LYP-D4_bond_length_Å": 0.974}, "ωB97M-V_levels_eV": {"highest filled": -11.586, "lowest empty": -0.147}, "ωB97M-V_dipole_D": 9.66, "ωB97M-V_SMD_solvation_energy_kJ_per_mol": -1003.8, "B3LYP-D4_zero_point_energy_kJ_per_mol": 336.7, "symmetry_number": 4, "searched": {"relaxations by the learned potential": 264, "constitutions ranked by DFT": 7, "forms that DFT began to relax": 5}, "B3LYP-D4_harmonic_wavenumbers_cm⁻¹": "55i 72 135 142 146 154 157 168 178 182 198 208 212 232 376 382 413 425 439 452 462 481 488 514 586 704 706 712 733 740 1578 1582 1585 1586 1588 3710 3712 3713 3717 3725 3782 3787 3788 3788 3797", "B3LYP-D4_atoms_Å": "Cr 0.000 0.000 0.000; F -1.376 1.047 0.577; O 0.128 -0.866 1.805; O 1.395 1.359 0.532; O -0.084 0.835 -1.821; O 1.547 -1.184 -0.606; O -1.275 -1.458 -0.577; H 1.454 2.156 -0.025; H -0.218 -0.373 2.570; H -1.242 -2.293 -0.079; H 2.390 -0.756 -0.836; H 0.260 0.327 -2.577; H 0.990 -1.235 2.068; H 1.373 -1.853 -1.291; H -1.280 -1.696 -1.521; H -0.929 1.229 -2.100; H 1.366 1.671 1.455", "its_clusters_with_outer_waters": [{"hydrogen_bonds_given_to_the_outer_waters": 10, "hydrogen_bonds_taken_from_them": 3, "ωB97M-V_charge_on_them_e": 0.75, "B3LYP-D4_bonds_to_the_centre_Å": {"F": [1.871], "H₂O": [1.999, 2.001, 2.002, 2.019, 2.047]}, "ωB97M-V_chemical_potential_less_that_with_no_outer_waters_kJ_per_mol": -67.9}], "the_first_cluster's_B3LYP-D4_atoms_Å": "Cr 0.000 0.000 0.000; F -1.538 0.686 0.815; O 0.581 -0.744 1.762; O 1.046 1.701 0.298; O -0.690 0.706 -1.742; O 1.662 -0.751 -0.929; O -0.901 -1.757 -0.321; H 0.525 2.555 0.374; H 0.628 -0.125 2.541; H -0.414 -2.546 0.054; H 2.283 -0.036 -1.223; H -0.050 0.822 -2.497; H 1.418 -1.288 1.725; H 1.474 -1.274 -1.758; H -1.150 -1.989 -1.265; H -1.228 1.539 -1.676; H 1.716 1.696 1.040; O -0.396 3.912 0.463; H 0.039 4.745 0.225; H -1.060 3.737 -0.245; O 2.936 1.480 -1.771; H 3.859 1.758 -1.672; H 2.426 1.939 -1.073; O 1.113 0.913 -3.720; H 0.983 1.509 -4.473; H 1.886 1.254 -3.214; O 0.665 1.051 3.754; H 0.533 0.805 4.682; H -0.084 1.661 3.502; O 4.508 -0.545 2.507; H 3.983 0.287 2.427; H 5.337 -0.368 2.037; O -2.117 2.993 -1.490; H -2.211 3.506 -2.309; H -3.025 2.837 -1.183; O 2.752 -2.192 1.242; H 2.676 -1.793 0.352; H 3.475 -1.685 1.693; O 2.827 1.662 2.288; H 3.235 2.524 2.464; H 2.153 1.529 3.001; O -1.356 2.513 2.750; H -1.003 3.232 2.189; H -1.537 1.808 2.085; O -1.435 -2.471 -2.814; H -0.538 -2.260 -3.170; H -2.042 -1.874 -3.277; O 1.150 -1.780 -3.350; H 1.798 -2.316 -3.831; H 1.195 -0.871 -3.732; O 0.442 -3.814 0.746; H 0.636 -4.526 0.117; H 1.314 -3.453 1.000"}, {"species": "[CrF(H₂O)₅]⁺", "spin": "quintet", "spins_tried": ["quintet"], "ωB97M-V_⟨S²⟩": 6.005, "coordination_number": 6, "shape": "octahedral", "opposite_each_other": ["F and H₂O", "H₂O and H₂O", "H₂O and H₂O"], "bonds_to_the_centre": [{"donor": "F", "B3LYP-D4_lengths_Å": [1.914], "ωB97M-V_bond_orders": [0.41]}, {"donor": "H₂O", "B3LYP-D4_lengths_Å": [2.113, 2.128, 2.131, 2.477, 2.483], "ωB97M-V_bond_orders": [0.23, 0.23, 0.23, 0.1, 0.1]}], "ωB97M-V_charges_e": {"Cr": 1.27, "F": -0.76, "H₂O, on average": 0.1}, "ωB97M-V_spin_on_the_centre": 3.86, "most_positive_proton": {"on": "O", "ωB97M-V_charge_e": 0.437, "B3LYP-D4_bond_length_Å": 0.972}, "ωB97M-V_levels_eV": {"highest filled": -7.776, "lowest empty": 0.378}, "ωB97M-V_dipole_D": 14.43, "ωB97M-V_SMD_solvation_energy_kJ_per_mol": -392.4, "B3LYP-D4_zero_point_energy_kJ_per_mol": 317.4, "symmetry_number": 4, "searched": {"relaxations by the learned potential": 132, "constitutions ranked by DFT": 7, "forms that DFT began to relax": 6}, "other_forms": [{"form": "[CrF(H₂O)₄]⁺", "spin": "quintet", "shape": "square pyramidal", "donors": {"F": 1, "H₂O": 4}, "free_energy_above_it_with_no_outer_waters_kJ_per_mol": {"ωB97M-V": -3.2, "PBE0-D3(BJ)": -7.3, "r²SCAN-D4": -7.5, "LC-ωPBE-D3(BJ)": -8.1}}, {"form": "[CrF(H₂O)₃]⁺", "spin": "quintet", "shape": "square planar", "donors": {"F": 1, "H₂O": 3}, "free_energy_above_it_with_no_outer_waters_kJ_per_mol": {"ωB97M-V": 2.8, "PBE0-D3(BJ)": -6.0, "r²SCAN-D4": -3.5, "LC-ωPBE-D3(BJ)": -7.2}}], "B3LYP-D4_harmonic_wavenumbers_cm⁻¹": "52i 46 63 69 88 93 98 110 125 134 137 140 143 152 159 169 226 251 272 314 321 347 355 380 390 408 488 559 585 589 1569 1572 1575 1580 1580 3747 3750 3753 3760 3762 3819 3825 3827 3839 3841", "B3LYP-D4_atoms_Å": "Cr 0.000 0.000 0.000; F -0.074 -1.835 -0.540; O 2.179 0.466 -1.082; O -2.143 -0.061 1.253; O 0.097 2.016 0.625; O 1.057 -0.534 1.771; O -0.980 0.595 -1.793; H 2.839 0.889 -0.511; H 2.122 1.044 -1.859; H -2.875 0.438 0.856; H -2.101 0.255 2.169; H 0.574 2.638 0.051; H -0.744 2.450 0.843; H 0.906 -1.428 2.120; H 0.983 0.064 2.533; H -1.526 -0.070 -2.242; H -1.514 1.406 -1.769", "forms_compared_with_outer_waters": {"about": "Each is from its own search, and as DFT left it. Their free energies are by ωB97M-V and the learned potential's vibrations, and are unsure by about 10 kJ/mol. ", "forms": [{"form": "[CrF(H₂O)₅]⁺", "spin": "quintet", "shape": "octahedral", "donors": {"F": 1, "H₂O": 5}, "free_energy_kJ_per_mol": 0}, {"form": "[CrF(H₂O)₄]⁺", "spin": "quintet", "shape": "square pyramidal", "donors": {"F": 1, "H₂O": 4}, "free_energy_kJ_per_mol": 8}]}, "its_clusters_with_outer_waters": [{"hydrogen_bonds_given_to_the_outer_waters": 10, "hydrogen_bonds_taken_from_them": 6, "ωB97M-V_charge_on_them_e": 0.31, "B3LYP-D4_bonds_to_the_centre_Å": {"F": [1.978], "H₂O": [2.095, 2.097, 2.104, 2.551, 2.566]}, "ωB97M-V_chemical_potential_less_that_with_no_outer_waters_kJ_per_mol": -27.7}], "the_first_cluster's_B3LYP-D4_atoms_Å": "Cr 0.000 0.000 0.000; F 0.065 -1.962 -0.242; O 2.424 0.182 -0.774; O -2.315 0.114 1.101; O 0.055 2.082 0.241; O 0.698 -0.308 1.961; O -0.780 0.216 -1.933; H 2.680 -0.769 -0.793; H 2.283 0.445 -1.709; H -3.059 -0.247 0.568; H -2.210 -0.464 1.885; H 0.592 2.615 -0.417; H -0.837 2.503 0.312; H 0.027 -0.801 2.493; H 0.888 0.533 2.443; H -1.036 -0.644 -2.381; H -1.581 0.799 -1.988; O -3.055 1.675 -1.906; H -2.975 2.249 -1.108; H -3.338 2.247 -2.635; O 1.455 1.248 -3.158; H 0.578 0.884 -2.892; H 1.552 1.077 -4.107; O 3.751 2.391 0.116; H 3.556 2.536 1.054; H 3.357 1.509 -0.094; O 2.592 -2.582 -0.744; H 3.005 -2.962 0.046; H 1.635 -2.488 -0.517; O -3.285 -3.009 -1.291; H -3.708 -2.144 -1.091; H -2.784 -3.237 -0.476; O -1.649 -3.472 0.970; H -1.324 -4.381 1.057; H -0.931 -2.969 0.500; O -1.428 -1.680 3.024; H -1.546 -2.469 2.439; H -1.655 -1.962 3.922; O -4.291 -0.495 -0.745; H -3.993 0.279 -1.280; H -5.221 -0.331 -0.531; O 1.641 3.411 -1.429; H 2.457 3.198 -0.920; H 1.644 2.768 -2.172; O -2.540 2.726 0.554; H -2.946 3.366 1.156; H -2.597 1.837 0.986; O 1.074 2.250 2.816; H 0.789 2.404 1.887; H 1.994 2.551 2.856; O -1.463 -2.080 -3.082; H -1.927 -1.964 -3.925; H -2.135 -2.475 -2.465"}], "run_times": ["a search by a learned potential (OrbMol-v2, with a cheap continuum), with single points by B3LYP-D4 in C-PCM water in PySCF, 2 runs (3 to 17 atoms): 18 to 128 s each on 8 vCPUs (AMD EPYC).", "relaxation of the likeliest forms by B3LYP-D4 in C-PCM water, in PySCF, 3 runs (14 to 17 atoms): 100 to 336 s each on 8 vCPUs (AMD EPYC).", "a search by a learned potential (OrbMol-v2, with a cheap continuum), with single points and forces by B3LYP-D4 in C-PCM water in PySCF, 2 runs (17 atoms): 181 to 213 s each on 8 vCPUs (AMD EPYC).", "relaxation of the likeliest forms by B3LYP-D4 in C-PCM water, in PySCF (3 atoms): 17 s on 4 vCPUs (AMD EPYC).", "vibrations by B3LYP-D4 in C-PCM water, in PySCF, 3 runs (2 to 11 atoms): 5 to 129 s each on 4 vCPUs (AMD EPYC).", "def2-TZVPD single points in PySCF, in four functionals in SMD water, and in ωB97M-V also in C-PCM and a vacuum, 11 runs (2 to 17 atoms): 5 to 492 s each on 4 vCPUs (AMD EPYC, Intel Xeon).", "vibrations by B3LYP-D4 in C-PCM water, in PySCF, 4 runs (14 to 17 atoms): 159 to 315 s each on 16 vCPUs (AMD EPYC, Intel Xeon).", "a search of outer waters by a learned potential (OrbMol-v2, with a cheap continuum), 3 runs (50 to 53 atoms): 772 to 1,135 s each on 32 vCPUs (AMD EPYC).", "relaxation with outer waters by B3LYP-D4 in C-PCM water, in PySCF, 5 runs (50 to 53 atoms): 891 to 1,314 s each on 16 vCPUs (AMD EPYC, Intel Xeon).", "vibrations with outer waters by B3LYP-D4 in C-PCM water, in PySCF, 6 runs (53 atoms): 1,511 to 1,853 s each on 32 vCPUs (AMD EPYC, Intel Xeon).", "def2-TZVPD single points in PySCF, in three functionals in SMD water, 3 runs (50 to 53 atoms): 1,040 to 1,425 s each on 16 vCPUs (AMD EPYC, Intel Xeon).", "a search of outer waters by a learned potential (OrbMol-v2, with a cheap continuum), with a closed-shell stand-in for the centre, 2 runs (50 to 53 atoms): 1,128 to 1,828 s each on 32 vCPUs (AMD EPYC).", "relaxation by B3LYP-D4 in C-PCM water, in PySCF (2 atoms): 17 s on 4 vCPUs (AMD EPYC)."]}